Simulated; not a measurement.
{"formula": "C13H13N3O2", "space_group": "P2_1", "property": "relaxed structure and formation energy", "method": {"name": "r²SCAN+rVV10", "program": "dft", "known_error": "On molecular and organic crystals with hydrogen in our tests, none with a Hubbard U, it put 14 formation energies 0.1 eV per atom below their measured enthalpies, and made volumes 5% too small, on average. Its competing phases and elements may have used any of our builds. Put on one zero, their energies agreed within 0.13 meV per atom in nine of ten, but about one magnetic run in fifty ended in another state."}, "notes": ["The hull is built from a list of measured and predicted phases of these elements, in the same method. Most of those were relaxed by a learned potential and then loosely by DFT, which in a few left the potential's cell as it was.", "The formation energy leaves out zero-point energy, which matters with so much hydrogen, and in our tests those of compounds rich in N–H bonds lay 0.06 to 0.19 eV per atom below their measured enthalpies.", "The cohesive energy is relative to free atoms, and not to free molecules.", "An organic compound can lie far above the hull and still keep, since its bonds change only over high barriers.", "The groups are judged by their atoms' distances, and leave out bonds to metals.", "A label such as C1 counts that element's sites, in the structure's order.", "The formation energy is relative to graphite, H₂ molecules, O₂ molecules and N₂ molecules.", "Our list of phases has no other structure of this formula, so none was compared.", "In a crystal of molecules, the gap in r²SCAN+rVV10 was typically 35 to 45% narrower than by G₀W₀ in our tests."], "caution": "Some of these results are doubtful; see the notes after them.", "values": {"formation_energy_eV_per_atom": -0.188, "energy_above_hull_meV_per_atom": 164, "cohesive_energy_eV_per_atom": 5.05, "band_gap_eV": 3.7, "gap_is_direct": false, "least_direct_gap_eV": 3.73, "density_g_per_cm3": 1.36, "volume_Å3_per_atom": 9.6, "magnetic_order": "none", "covalent_groups_of_non_metals_per_formula_unit": {"C7H9N2": 1, "C6H4NO2": 1}, "dimensions_of_bonding": 0, "is_polar": true, "nearest_neighbours_Å": {"H–N": 1.02, "C–H": 1.08, "C–O": 1.26, "C–N": 1.32, "C–C": 1.39}, "neighbours": {"C1, C2, C3, C5, C7, C8 and C10": "1 H at 1.08 to 1.09 Å and 2 C at 1.39 to 1.40 Å (C–C–C 119 to 120°)", "C4 and C11": "3 C at 1.39 to 1.50 Å", "C6": "2 N at 1.32 Å (120° apart) and 1 C at 1.47 Å", "C9": "2 O at 1.26 Å (125° apart) and 1 C at 1.50 Å", "C12 and C13": "1 H at 1.09 Å, 1 N at 1.33 Å and 1 C at 1.39 Å (N–C–C 123 to 124°)", "H1, H4 and H11": "1 N at 1.02 to 1.03 Å, facing 1 O at 1.76 to 1.85 Å (N–H···O 156 to 177°)", "H2, H3, H5, H6, H7, H8, H10, H12 and H13": "1 C at 1.08 to 1.09 Å", "H9": "1 N at 1.04 Å, facing 1 O at 1.72 Å (N–H···O 175°)", "O1 and O2": "1 C at 1.26 Å", "N1 and N2": "2 H at 1.02 to 1.04 Å (117 to 120° apart) and 1 C at 1.32 Å", "N3": "2 C at 1.33 Å (117° apart)"}, "lowest_mixture_of_other_formulas": [{"formula": "NH3·H2O", "space_group": "Pbca", "share_of_atoms": 0.452, "formation_energy_eV_per_atom": -0.675}, {"formula": "C", "share_of_atoms": 0.419}, {"formula": "NH3", "space_group": "P2_13", "share_of_atoms": 0.129, "formation_energy_eV_per_atom": -0.365, "structure_is_from": "the Materials Project"}], "energy_above_that_mixture_meV_per_atom": 164}, "structure": {"cell": {"a": 9.696, "b": 5.532, "c": 11.72, "beta": 108.75}, "sites": [["C", "2a", 0.0178, -0.0485, 0.28], ["C", "2a", -0.0005, 0.0781, 0.6208], ["C", "2a", 0.0743, 0.7916, 0.3748], ["C", "2a", 0.115, 0.4018, 0.8087], ["C", "2a", 0.1312, 0.0275, 0.7093], ["C", "2a", 0.1765, 0.5779, 0.9059], ["C", "2a", 0.1904, 0.1895, 0.8025], ["C", "2a", 0.3315, 0.5, 0.2496], ["C", "2a", 0.3455, 0.1102, 0.1408], ["C", "2a", 0.3988, 0.6666, 0.3384], ["C", "2a", 0.409, 0.2955, 0.2368], ["C", "2a", 0.4505, 0.7655, 0.683], ["C", "2a", 0.4606, 0.1197, 0.5865], ["H", "2a", -0.0207, 0.6775, 0.9188], ["H", "2a", 0.045, 0.4514, 0.4525], ["H", "2a", 0.0749, 0.1183, 0.2762], ["H", "2a", 0.1316, 0.8498, 0.0051], ["H", "2a", 0.1749, 0.8342, 0.446], ["H", "2a", 0.1881, 0.8613, 0.7051], ["H", "2a", 0.2213, 0.5284, 0.1895], ["H", "2a", 0.2924, 0.1485, 0.8722], ["H", "2a", 0.361, 0.7406, 0.014], ["H", "2a", 0.3439, 0.8303, 0.3499], ["H", "2a", 0.3881, 0.5346, 0.9093], ["H", "2a", 0.3888, 0.6051, 0.6899], ["H", "2a", 0.4052, 0.2466, 0.5156], ["O", "2a", 0.2088, 0.0995, 0.0964], ["O", "2a", 0.4334, 0.9752, 0.1115], ["N", "2a", 0.0889, 0.707, 0.9478], ["N", "2a", 0.3186, 0.609, 0.9491], ["N", "2a", 0.3862, 0.9214, 0.5954]], "relaxed_in": "r²SCAN+rVV10", "before_relaxation": {"source": "a measured one from the Crystallography Open Database", "space_group": "P2_1", "cell": {"a": 9.538, "b": 5.739, "c": 12.521, "beta": 109.15}, "sites": [["C", "2a", 0.0102, 0, 0.277], ["C", "2a", 0.0116, 0.1538, 0.6263], ["C", "2a", 0.0603, 0.8513, 0.3675], ["C", "2a", 0.1201, 0.4485, 0.8087], ["C", "2a", 0.1393, 0.1006, 0.7136], ["C", "2a", 0.1775, 0.6136, 0.9033], ["C", "2a", 0.1956, 0.2457, 0.8049], ["C", "2a", 0.3344, 0.4645, 0.2504], ["C", "2a", 0.3473, 0.1002, 0.1417], ["C", "2a", 0.3979, 0.6115, 0.3382], ["C", "2a", 0.4085, 0.2653, 0.2372], ["C", "2a", 0.4499, 0.7276, 0.6844], ["C", "2a", 0.4607, 0.0587, 0.5874], ["H", "2a", 0.001, 0.7078, 0.913], ["H", "2a", 0.025, 0.5468, 0.453], ["H", "2a", 0.059, 0.1338, 0.265], ["H", "2a", 0.135, 0.8708, 0.003], ["H", "2a", 0.144, 0.8848, 0.426], ["H", "2a", 0.193, 0.9698, 0.707], ["H", "2a", 0.231, 0.5088, 0.193], ["H", "2a", 0.282, 0.2078, 0.876], ["H", "2a", 0.368, 0.7718, 0.02], ["H", "2a", 0.37, 0.7728, 0.351], ["H", "2a", 0.381, 0.5618, 0.916], ["H", "2a", 0.413, 0.5898, 0.698], ["H", "2a", 0.421, 0.1768, 0.516], ["O", "2a", 0.2086, 0.0961, 0.0963], ["O", "2a", 0.4358, 0.9737, 0.1137], ["N", "2a", 0.0891, 0.7302, 0.9437], ["N", "2a", 0.3234, 0.6456, 0.947], ["N", "2a", 0.3872, 0.8664, 0.5961]]}}, "measured": ["The calculation began from the structure of COD 4513461 (Kamali et al., Crystal Growth & Design, 2015, doi:10.1021/acs.cgd.5b00529)."], "notes_on_the_results": {"notes": ["DFT reaches this structure both by itself and after a learned potential has taken the relaxation's first steps. No distortion of lower symmetry was looked for, except any that an order of spins or orbitals brings, so the crystal may be unstable against one.", "The crystal's relaxation moved far from the starting structure.", "Its volume ends 8% smaller and its cell's c ends 6% shorter than in the measured structure from which it began. The calculation leaves out thermal and zero-point expansion.", "The strongest bonds, judged by their lengths, form separate C₇H₉N₂ and C₆H₄O₂N groups, and the shortest contact between those is H–O at 1.72 Å. Between atoms other than H it is O–N at 2.76 Å.", "No moments survive from a start with parallel spins.", "The band gap is indirect, from the zone-boundary point k = (0.5, 0.5, 0) to Γ. The least direct gap lies at Γ. Here k is in the reciprocal axes of the conventional cell."]}, "run_times": {"relaxation_and_ground_state": ["The learned potential PET-MAD, first guess at the structure, which DFT may not use (62 atoms): 38 s on 4 vCPUs (AMD EPYC).", "r²SCAN+rVV10 single point, 2 runs (62 atoms, 18 k-points, spin-polarised): 16 to 27 s each on 16 vCPUs (Intel Xeon).", "r²SCAN+rVV10 relaxation, 5 runs (62 atoms): from 17 s (18 k-points, 2 steps) to 58 s (18 k-points, 14 steps) on 16 vCPUs (Intel Xeon), summing to 3.1 min.", "r²SCAN+rVV10 single point with band energies, 3 runs (62 atoms, 18 k-points): from 9 s (bands at 10 k-points) to 55 s (bands at 56 k-points) on 16 vCPUs (Intel Xeon), summing to 86 s.", "Together these used 87 vCPU-minutes."]}}